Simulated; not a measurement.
{"formula": "CrCoB", "space_group": "Pnma", "property": "electric field gradients and quadrupole couplings", "method": {"name": "r²SCAN", "program": "dft", "known_error": "In our tests on 74 crystals, none a known magnet or with a U, 83 quadrupole couplings lay typically 10% from the measured ones, but small ones can be far off, and in four salts with nearly degenerate d orbitals Fe's Mössbauer splittings were mostly 1.6 to 3 times too large."}, "notes": ["The gradients are for atoms at rest. Vzz is the tensor's principal value of largest size. A coupling is the size of eQVzz/h, for the isotope's tabulated quadrupole moment Q (Stone, IAEA, INDC(NDS)-0833, 2021).", "The gradients are those of the magnetic state, whose order, uneven filling of the orbitals or slight distortion can give a site a gradient or an asymmetry that the structure's symmetry forbids. Where it makes a site's atoms differ, the largest is given. An NQR line leaves out the hyperfine field of that order, which would split it.", "The remaining notes are on the crystal's structure and ground state.", "r²SCAN puts the magnetic metals Cr, Fe and Co too low in energy beside many of their compounds, so one that has been made can seem unstable, most of all where that element is among its competing phases.", "r²SCAN can give a metal moments that are too large, or that the real one lacks, and can choose the wrong order."], "caution": "Some of these results are doubtful; see the notes after them.", "values": {"sites": {"Cr": {"Vzz_1e21_V_per_m2": -1.54, "asymmetry": 0.93, "isotope": "53Cr", "quadrupole_coupling_size_MHz": 5.6, "highest_NQR_line_MHz": 3.18}, "Co": {"Vzz_1e21_V_per_m2": -2.43, "asymmetry": 0.82, "isotope": "59Co", "quadrupole_coupling_size_MHz": 24.7, "highest_NQR_line_MHz": 4.92}, "B": {"Vzz_1e21_V_per_m2": 0.4, "asymmetry": 0.45, "Vzz_axis": "at 83° to its shortest bond (to Co)", "isotope": "11B", "quadrupole_coupling_size_MHz": 0.388, "highest_NQR_line_MHz": 0.2}}}, "structure": {"cell": {"a": 5.461, "b": 3.202, "c": 6.321}, "sites": [["Cr", "4c", 0.024, 0.25, 0.174], ["Co", "4c", 0.1522, 0.25, 0.5558], ["B", "4c", 0.2761, 0.25, 0.8729]], "relaxed_in": "r²SCAN", "starting_structure": "a calculated one from the Open Quantum Materials Database"}, "ground_state": {"method": "r²SCAN", "program": "dft", "energy_above_hull_meV_per_atom": 60, "magnetic_order": "antiferromagnetic"}, "notes_on_the_results": {"notes": ["By Löwdin's projections, B's p orbital along the axis of Vzz holds 0.93 electrons, and the two across it 0.96 each on average. These counts move charge from anions to cations, so they compare only between sites with like neighbours, and to about 0.03 electron. In our tests an imbalance of under 0.2 electron followed the gradient poorly.", "At Cr and Co, a coarser mesh of k-points may change the gradient by up to a quarter, or by 0.04 × 10²¹ V/m² where it is small.", "Where the asymmetry is near 1, Vzz's sign and axis say little.", "The remaining notes are on the crystal's structure and ground state.", "Learned potentials relaxed some other structures of this formula and put them higher, and DFT didn't calculate them, so one may still be lower.", "In its magnetic order, a distortion strains the crystal by up to 0.5%, which is averaged out in the structure that is given."]}, "run_times": {"this_property": ["r²SCAN single point with electric field gradients, 2 runs (24 atoms, spin-polarised): 2.4 min (384 k-points) and 6.5 min (784 k-points) on 16 vCPUs.", "r²SCAN single point (24 atoms, 420 k-points, spin-polarised): 2.5 min on 16 vCPUs (AMD EPYC).", "Together these used 3.0 vCPU-hours."]}}